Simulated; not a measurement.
{"material": "amorphous Hf₆₀Y₂₂Al₁₈ oxynitride with 20% N", "family": "amorphous high-κ oxides", "design": {"base": "Hf", "second": "Y", "second_percent": 22, "third": "Al", "third_percent": 18, "fourth": null, "fourth_percent": 0, "nitrogen": 20}, "nominal_atomic_percent": {"Al": 6.83, "Hf": 22.76, "N": 12.41, "O": 49.66, "Y": 8.34}, "method": "One cell of this glass, which learned potentials quenched from the melt and DFT then relaxed. One cell's values scatter about the glass's. Springs kept the hot anions from pairing. So fast a quench leaves more disorder than a real glass has, and the composition may really crystallise or unmix. VASP then calculated the cells in r²SCAN+rVV10 at one k-point, without spin. A cell counts as relaxed if no force is over 0.15 eV/Å. A learned potential proposes how the ions follow a strain or a field, and directions in which it slides are pinned. That can leave one cell's modulus a fifth too high. The moduli are Voigt's averages, an upper bound. Neighbours are counted within 1.32 times the cation's usual distance to its three nearest anions, and their means are over the cations. The mean bond length averages each kind of bond's median. The formation energy is from the elements' crystals and molecules, whose runs had their own cutoff and k-meshes, with no correction. The electrons' responses are plain r²SCAN's. The spectrum is of independent electrons on a finer mesh, with the empty bands raised by HSE06's shift. Tauc's line is fitted where α is 30,000 to 200,000 per cm, and no gap is given where it ends well below the cells' lowest transitions. The index is at 633 nm, from ε∞ in a finite field, with that spectrum's dispersion.", "check_against_measurements": {"summary": "Against measurements on dense films and bulk glasses of oxides and oxynitrides, this method's mean error, and its root-mean-square error in a change, were: density 1% low and 5% (45 cases); Young's modulus 18% low and 21% (29 cases); index 1% high and 3% (34 cases); dielectric constant κ 3% low and 37% (76 cases); Tauc gap 13% low and 23% (31 cases, and 1 with no value). Over amorphous materials of all sorts, they were 1% high and 2% for 50 bond lengths, and 1% high and 13% for 53 coordination numbers. No formation energy or thermal conductivity was compared.", "properties": {"density": {"bar": "met", "least_change_taken_as_resolved": "12%"}, "Young's modulus": {"bar": "missed, with an error in a change of 21% (23% among films), against a bar of 11% and 64% for predicting no change", "least_change_taken_as_resolved": "26%"}, "refractive index": {"bar": "missed, with an error in a change of 4.1% among films, against a bar of 3.5% and 19% for predicting no change", "least_change_taken_as_resolved": "7%"}, "dielectric constant κ": {"bar": "missed, with an error in a change of 37% (45% among films), against a bar of 15% and 90% for predicting no change", "least_change_taken_as_resolved": "57%"}, "Tauc gap": {"bar": "missed, with an error in a change of 23%, against a bar of 9% and 39% for predicting no change", "least_change_taken_as_resolved": "26%"}, "mean bond length": {"bar": "missed, with an error in a change of 2.7% among films, against a bar of 2% and 22% for predicting no change", "least_change_taken_as_resolved": "4%"}, "mean coordination number": {"bar": "missed, with an error in a change of 13% (15% among films), against a bar of 10% and 69% for predicting no change", "least_change_taken_as_resolved": "17%"}}}, "atoms_in_the_cell": {"Al": 7, "Hf": 24, "N": 13, "O": 51, "Y": 8}, "density_g_per_cm3": 7.725, "youngs_modulus_gpa": 152.677, "mean_coordination": 5.846, "mean_bond_length_angstrom": 2.141, "formation_energy_ev_per_atom": -3.212, "bulk_modulus_gpa": 136.452, "shear_modulus_gpa": 58.118, "failures": [], "structure_from_the_learned_potential": {"cubic_cell_side_angstrom": 10.994, "positions_angstrom": {"Al": [[5.965, 9.351, 0.937], [5.194, 2.213, 8.027], [4.034, 3.158, 3.432], [2.601, 1.829, 0.2], [5.106, 2.809, 0.473], [0.435, 7.679, 1.072], [8.451, 8.478, 0.157]], "Hf": [[2.757, 3.137, 6.116], [3.788, 6.458, 4.745], [10.456, 8.921, 4.19], [8.0, 0.167, 9.565], [6.714, 8.927, 3.884], [5.973, 3.818, 5.618], [3.02, 8.21, 7.049], [1.073, 2.664, 9.017], [4.149, 10.603, 10.228], [6.859, 6.348, 9.983], [7.818, 0.532, 6.039], [8.371, 5.609, 4.808], [10.324, 5.886, 10.139], [2.849, 0.155, 7.713], [1.336, 0.641, 3.384], [10.906, 0.062, 6.931], [10.199, 3.144, 5.101], [3.976, 4.891, 8.946], [2.879, 8.529, 2.394], [2.667, 5.093, 1.159], [10.91, 2.888, 1.556], [8.149, 3.559, 10.964], [8.831, 10.991, 2.209], [2.83, 7.636, 10.216]], "N": [[2.022, 6.897, 5.587], [3.162, 6.45, 2.651], [9.97, 10.549, 8.77], [8.314, 5.082, 9.487], [4.276, 3.841, 1.761], [2.222, 0.724, 9.774], [9.796, 7.388, 0.423], [1.301, 6.35, 0.006], [1.328, 1.599, 7.189], [0.79, 8.0, 2.868], [3.397, 9.197, 8.944], [8.764, 10.271, 0.315], [3.997, 4.385, 4.849]], "O": [[8.176, 0.852, 3.997], [3.554, 9.975, 6.18], [6.719, 2.441, 0.942], [9.311, 9.909, 5.972], [4.203, 8.954, 0.741], [1.316, 9.69, 7.365], [4.762, 0.656, 8.665], [7.834, 8.084, 9.487], [1.044, 4.062, 5.389], [7.117, 5.244, 6.412], [5.069, 3.215, 9.683], [2.939, 10.357, 3.221], [6.354, 10.289, 5.273], [6.602, 4.681, 3.731], [1.641, 8.956, 0.492], [2.656, 6.591, 8.459], [9.777, 4.83, 6.307], [9.746, 4.604, 3.632], [9.929, 7.14, 4.983], [10.516, 6.995, 8.404], [8.731, 9.216, 3.266], [2.385, 3.496, 10.525], [7.473, 10.536, 7.771], [10.951, 2.14, 3.555], [1.58, 1.578, 1.568], [6.67, 2.206, 6.967], [6.828, 7.812, 0.849], [3.992, 1.547, 6.532], [1.171, 4.344, 2.244], [8.134, 2.177, 9.46], [5.528, 6.005, 8.639], [4.068, 6.069, 10.785], [9.042, 2.068, 1.643], [4.209, 1.269, 0.577], [4.667, 3.796, 7.275], [6.818, 5.065, 0.623], [6.168, 10.355, 10.509], [4.818, 8.237, 3.455], [2.288, 4.063, 7.898], [10.769, 4.146, 8.726], [10.804, 10.694, 2.255], [7.264, 7.035, 3.867], [9.911, 4.353, 0.569], [6.502, 10.215, 2.348], [0.537, 10.558, 4.891], [4.625, 7.404, 6.234], [2.811, 1.976, 4.142], [8.093, 3.3, 5.113], [10.943, 1.991, 10.624], [5.478, 2.212, 4.1], [9.553, 1.7, 6.514]], "Y": [[0.205, 10.726, 10.692], [0.718, 5.887, 3.813], [0.725, 5.645, 7.169], [9.138, 8.621, 7.828], [7.376, 2.691, 3.058], [4.411, 0.24, 4.695], [8.487, 3.748, 7.722], [5.739, 6.019, 2.224]]}}, "structure_relaxed_by_dft": {"cubic_cell_side_angstrom": 10.994, "positions_angstrom": {"Al": [[5.965, 9.353, 0.925], [5.202, 2.218, 8.022], [4.029, 3.172, 3.445], [2.583, 1.82, 0.205], [5.108, 2.8, 0.474], [0.454, 7.667, 1.066], [8.458, 8.467, 0.162]], "Hf": [[2.752, 3.144, 6.122], [3.802, 6.471, 4.737], [10.469, 8.944, 4.146], [7.996, 0.16, 9.556], [6.702, 8.937, 3.875], [5.984, 3.823, 5.624], [3.027, 8.215, 7.048], [1.068, 2.661, 9.023], [4.155, 10.619, 10.227], [6.833, 6.345, 10.0], [7.823, 0.516, 6.043], [8.374, 5.614, 4.797], [10.312, 5.876, 10.145], [2.86, 0.158, 7.701], [1.327, 0.648, 3.395], [10.908, 0.048, 6.932], [10.19, 3.153, 5.102], [3.974, 4.89, 8.939], [2.893, 8.549, 2.386], [2.676, 5.08, 1.158], [10.904, 2.895, 1.569], [8.149, 3.542, 10.974], [8.799, 10.984, 2.205], [2.857, 7.638, 10.217]], "N": [[2.033, 6.886, 5.594], [3.189, 6.449, 2.655], [9.965, 10.533, 8.772], [8.305, 5.082, 9.503], [4.298, 3.841, 1.769], [2.214, 0.727, 9.765], [9.807, 7.383, 0.437], [1.323, 6.339, 0.009], [1.336, 1.604, 7.18], [0.812, 8.004, 2.86], [3.407, 9.195, 8.948], [8.781, 10.267, 0.302], [4.001, 4.396, 4.856]], "O": [[8.16, 0.866, 3.998], [3.545, 9.98, 6.166], [6.72, 2.402, 0.93], [9.302, 9.928, 5.974], [4.21, 8.954, 0.724], [1.321, 9.684, 7.36], [4.762, 0.663, 8.663], [7.835, 8.067, 9.496], [1.038, 4.061, 5.401], [7.127, 5.25, 6.402], [5.069, 3.211, 9.688], [2.93, 10.372, 3.205], [6.349, 10.304, 5.261], [6.621, 4.688, 3.728], [1.649, 8.95, 0.492], [2.677, 6.588, 8.464], [9.774, 4.841, 6.298], [9.741, 4.595, 3.62], [9.934, 7.15, 4.936], [10.501, 6.988, 8.405], [8.715, 9.217, 3.271], [2.384, 3.493, 10.548], [7.458, 10.518, 7.771], [10.945, 2.142, 3.561], [1.558, 1.556, 1.567], [6.678, 2.207, 6.967], [6.829, 7.812, 0.858], [3.994, 1.557, 6.541], [1.175, 4.349, 2.247], [8.144, 2.172, 9.455], [5.537, 6.004, 8.622], [4.101, 6.061, 10.79], [9.04, 2.066, 1.643], [4.193, 1.27, 0.582], [4.667, 3.802, 7.278], [6.814, 5.035, 0.631], [6.177, 10.357, 10.499], [4.796, 8.28, 3.454], [2.282, 4.059, 7.916], [10.756, 4.148, 8.726], [10.782, 10.668, 2.309], [7.235, 7.047, 3.899], [9.913, 4.351, 0.563], [6.516, 10.228, 2.327], [0.547, 10.553, 4.903], [4.641, 7.438, 6.215], [2.797, 1.988, 4.151], [8.091, 3.306, 5.116], [10.946, 2.0, 10.635], [5.464, 2.225, 4.107], [9.557, 1.702, 6.507]], "Y": [[0.2, 10.718, 10.71], [0.715, 5.892, 3.814], [0.724, 5.647, 7.179], [9.116, 8.603, 7.825], [7.356, 2.69, 3.058], [4.407, 0.243, 4.688], [8.498, 3.749, 7.729], [5.738, 6.011, 2.216]]}}, "run_times": ["melt and quench on the learned potential PET-MAD-S 1.6 (with VASP's single points, to correct its pressure), 6 runs (98 to 103 atoms): 3,086 to 10,502 s each on 4 vCPUs (AMD EPYC, Intel Xeon).", "r²SCAN+rVV10 relaxation in VASP, 6 runs (98 to 103 atoms): 502 to 724 s each on 16 vCPUs (AMD EPYC, Intel Xeon).", "r²SCAN response to a field in VASP, 4 runs (98 to 100 atoms): 1,316 to 1,814 s each on 16 vCPUs (AMD EPYC).", "r²SCAN+rVV10 force constants in VASP, 4 runs (98 to 100 atoms): 405 to 1,919 s each on 16 vCPUs (AMD EPYC, Intel Xeon).", "r²SCAN+rVV10 elastic constants in VASP, 6 runs (98 to 103 atoms): 898 to 1,405 s each on 16 vCPUs (AMD EPYC, Intel Xeon).", "HSE06 levels in VASP, 4 runs (98 to 100 atoms): 250 to 441 s each on 16 vCPUs (AMD EPYC, Intel Xeon).", "r²SCAN optical spectrum in VASP, 4 runs (98 to 100 atoms): 438 to 951 s each on 16 vCPUs (AMD EPYC)."]}